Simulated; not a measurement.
{"formula": "Cu4In3AlSe8", "space_group": "P1", "property": "surface energy and band edges", "of": {"face": "(1 2 1)", "terminations": ["Cu4In3Al, with 3 Se at 0.71 Å beneath it as cut", "5 Se, with 3 Se at 0.20 Å beneath it as cut"]}, "method": {"name": "r²SCAN on a slab", "program": "dft"}, "notes": ["The cut breaks 3.5 Cu–Se (2.41 to 2.43 Å), 2.6 In–Se (2.61 to 2.62 Å) and 0.9 Al–Se (2.42 Å) bonds per nm², for the two new faces together.", "The slab's two sides differ, so its energy and stress are their means, and any pair of numbers is in the order of the terminations.", "The slab is bare and stoichiometric. A learned potential (PET-OMat) chose its cut.", "The remaining notes are on the crystal's structure and ground state.", "r²SCAN puts Cu's and Ag's filled d levels too high, so such a compound's gap is typically 0.6 to 1.1 eV too narrow, and can close."], "caution": "Some of these results are doubtful; see the notes after them.", "values": {"mean_surface_energy_J_per_m2": null, "ionisation_energy_eV": null, "electron_affinity_eV": null}, "structure": {"cell": {"a": 5.749, "b": 7.049, "c": 10.761, "alpha": 90.12, "beta": 74.51, "gamma": 65.94}, "sites": [["Cu", "1a", 0, 0, 0], ["Cu", "1a", 0.1216, 0.1317, 0.6359], ["Cu", "1a", 0.4911, 0.5154, 0.5113], ["Cu", "1a", 0.6203, 0.6337, 0.1257], ["In", "1a", 0.2436, 0.2579, 0.2559], ["In", "1a", 0.3764, 0.3822, 0.8757], ["In", "1a", 0.8658, 0.8826, 0.3855], ["Al", "1a", 0.7485, 0.7571, 0.7556], ["Se", "1a", 0.0646, 0.8212, 0.5824], ["Se", "1a", 0.192, 0.929, 0.1792], ["Se", "1a", 0.3131, 0.0494, 0.815], ["Se", "1a", 0.4141, 0.2142, 0.461], ["Se", "1a", 0.5906, 0.3169, 0.0656], ["Se", "1a", 0.7085, 0.4501, 0.6821], ["Se", "1a", 0.7719, 0.5723, 0.317], ["Se", "1a", 0.912, 0.7076, 0.9435]], "relaxed_in": "r²SCAN", "starting_structure": "a calculated one from the Materials Project", "slab": {"atoms": 96, "thickness_A": 19.9, "surface_cell": {"a": 10.76, "b": 10.76, "gamma": 81.9}}}, "ground_state": {"method": "r²SCAN", "program": "dft", "energy_above_hull_meV_per_atom": 3, "magnetic_order": "none"}, "notes_on_the_results": {"notes": ["As cut, the slab seems to have an electric field inside, from a polar cut or from charge that passes between its sides, and it wasn't relaxed. Another termination of this face needn't have one. Such a field tilts a slab's levels, and makes its energy depend on its thickness. So its figures are unreliable, and none is given as a value."], "on_the_method": {"known_error": "None applies, since it gives no value."}}, "run_times": {"this_property": ["The learned potential PET-OMat, first guess at the structure, which DFT may not use (16 atoms): 7 s on 4 vCPUs (AMD EPYC).", "The learned potential PET-OMat, screening and relaxations of candidate slabs, 5 runs (at most 128 atoms): from 89 s (1 face) to 7.9 min (20 faces) on 16 vCPUs (AMD EPYC), summing to 14 min.", "r²SCAN single point, 27 runs: from 21 s (16 atoms, 80 k-points) to 15 min (144 atoms, 20 k-points, cell with vacuum) on 16 vCPUs (AMD EPYC), summing to 98 min.", "r²SCAN single point, 4 runs (16 atoms, cell with vacuum): from 28 s (9 k-points) to 49 s (20 k-points) on 4 vCPUs (AMD EPYC), summing to 2.6 min.", "r²SCAN relaxation in a fixed cell, 6 runs (cell with vacuum): from 17 s (16 atoms, 16 k-points, 5 steps) to 5.5 min (144 atoms, 4 k-points, 7 steps) on 16 vCPUs (AMD EPYC), summing to 11 min.", "r²SCAN single point with band energies, 4 runs: from 16 s (16 atoms, 60 k-points, bands at 1 k-point) to 11 min (144 atoms, 5 k-points, bands at 14 k-points, cell with vacuum) on 16 vCPUs (AMD EPYC), summing to 14 min.", "r²SCAN single point with band energies (16 atoms, 48 k-points, bands at 1 k-point): 43 s on 4 vCPUs (AMD EPYC).", "HSE06 single point (16 atoms, 48 k-points): 54 s on 32 vCPUs (AMD EPYC).", "HSE06 single point, 2 runs (16 atoms, 9 k-points, cell with vacuum): 35 to 38 s each on 16 vCPUs (AMD EPYC).", "Together these used 37 vCPU-hours.", "These runs were for 8 cuts of its faces together."]}}